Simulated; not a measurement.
{"formula": "CsHoZnTe3", "space_group": "Cmcm", "property": "relaxed structure and ground state", "method": {"name": "PBE", "program": "VASP 6.6.1", "in_general": "The crystal is relaxed with density functional theory in VASP, a plane-wave PAW code, using PBE, a GGA functional, with spin. DFT starts from a learned potential's guess (PET-MAD or PET-OMat) where that lies near the starting structure, and from the starting structure too where the guess goes far. A few collinear magnetic orders are tried wherever a moment survives, and the relaxation keeps the starting symmetry unless such an order lowers it. All this is at 0 K, for perfectly ordered crystals, without zero-point energy, spin–orbit coupling, a Hubbard U or long-range dispersion forces. VASP gives the energies, forces and stresses, and our own optimiser moves the atoms and the cell, with the stress corrected for the finite cutoff.", "caveats": ["Holding 4f in the core can leave false steps in formation energy against La and Lu, which keep it in the valence. We haven't measured them in PBE. A frozen 4f shell overstates the lanthanides' contraction. In our r²SCAN tests against measured cells, insulators' volumes were typically 2% too large with Pr or Nd and 1 to 2% too small with Dy to Tm, against 0.5% too large with Y, La or Lu.", "Spin–orbit coupling, which is left out, may narrow this gap. In our tests on 257 tellurides, pooled over methods from PBE and r²SCAN to hybrids and G₀W₀, it took 0.2 eV off the gap in the median, and up to 0.6.", "Our PAW files hold the 4f electrons of Ho in the core, as those of a trivalent ion, so its 4f moments and levels are left out unless a method treats that shell by name."]}, "notes": ["Ho is calculated as trivalent, with its 4f electrons held in the core, so their moment and levels are left out.", "Holding 4f in the core can leave false steps in formation energy against La and Lu, which keep it in the valence. We haven't measured them in PBE. A frozen 4f shell overstates the lanthanides' contraction. In our r²SCAN tests against measured cells, insulators' volumes were typically 2% too large with Pr or Nd and 1 to 2% too small with Dy to Tm, against 0.5% too large with Y, La or Lu."], "values": {"volume_Å3_per_atom": 37.4, "density_g_per_cm3": 5.52, "formation_energy_eV_per_atom": -1.102, "band_gap_eV": 1.39, "least_direct_gap_eV": 1.39, "magnetic_order_without_4f_moments": "none"}, "structure": {"cell": {"a": 4.425, "b": 17.343, "c": 11.698}, "sites": [["Cs", "4c", 0, 0.2519, 0.25], ["Ho", "4a", 0, 0, 0], ["Zn", "4c", 0, 0.5354, 0.25], ["Te", "4c", 0, 0.9397, 0.25], ["Te", "8f", 0, 0.3822, 0.5582]], "relaxed_in": "PBE", "starting_structure": "a measured one from the Crystallography Open Database", "before_relaxation": {"space_group": "Cmcm", "cell": {"a": 4.376, "b": 16.721, "c": 11.582}, "sites": [["Cs", "4c", 0, 0.2555, 0.25], ["Ho", "4a", 0, 0, 0], ["Zn", "4c", 0, 0.5397, 0.25], ["Te", "4c", 0, 0.9411, 0.25], ["Te", "8f", 0, 0.3776, 0.556]]}}, "measured": ["Measured at 153 K: a = 4.376 Å, b = 16.721 Å and c = 11.582 Å (Yao et al., Inorganic Chemistry, 2004; COD 4312035). The relaxed volume is 5.9% larger. In the measured cell, the relaxed fractional coordinates put every atom within 0.09 Å of its measured place."], "notes_on_the_results": {"notes": ["Relaxed CsHoZnTe₃: space group Cmcm, 12 atoms in the primitive cell, 37.40 Å³ per atom, 5.52 g/cm³", "Neighbours: Cs has 8 Te (4 at 3.92, 2 at 3.94 and 2 at 4.26 Å). Ho has 6 Te (4 at 3.09 and 2 at 3.11 Å) [HoTe₆ octahedron]. Zn has 4 Te (2 at 2.66 and 2 at 2.76 Å) [ZnTe₄ tetrahedron, angles 106 to 115°]. Te1 has 2 Zn at 2.76 Å (106° apart), 2 Ho at 3.11 Å and 2 Cs at 3.94 Å. Te2 has 1 Zn at 2.66 Å, 2 Ho at 3.09 Å and 3 Cs (2 at 3.92 and 1 at 4.26 Å). The shortest Ho–Zn distance is 3.72 Å.", "Formation energy: −1.102 eV per atom, from bcc Cs (space group Im-3m), hcp Ho (space group P6_3/mmc), hcp Zn (space group P6_3/mmc) and trigonal Te (space group P3_121).", "Magnetism: no moments survive from a start with parallel spins. Ho's 4f moment is left out, since its 4f electrons are held in the core.", "Band gap (PBE): 1.39 eV, direct, at Γ. Spin–orbit coupling, which is left out, may narrow this gap. In our tests on 257 tellurides, pooled over methods from PBE and r²SCAN to hybrids and G₀W₀, it took 0.2 eV off the gap in the median, and up to 0.6."]}, "run_times": {"this_calculation": ["VASP, PBE single point (12 atoms, 20 k-points, spin-polarised, light settings): 55 s on 16 vCPUs (AMD EPYC).", "The learned potential PET-OMat, finite-difference Hessian to precondition DFT's relaxation, 2 runs (12 atoms): 7 to 11 s each on 4 vCPUs (AMD EPYC).", "VASP, PBE relaxation, 2 runs (12 atoms): 2.9 min (20 k-points, 4 steps) and 3.3 min (81 k-points, 3 steps) on 16 vCPUs.", "VASP, PBE single point with band energies (12 atoms, 24 k-points, bands at 52 k-points): 2.1 min on 16 vCPUs (AMD EPYC).", "Together these used 2.5 vCPU-hours."]}}